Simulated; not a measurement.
{"formula": "TiFeIrZn", "space_group": "I-4m2", "property": "magnetic moments under pressure", "method": {"name": "r²SCAN, from cells of slightly less and more volume with the shape and atoms relaxed, at 0 K", "program": "dft", "known_error": "In our tests of r²SCAN on three strongly magnetic metals, the net moment's fall with pressure was within 12% of the measured one in two of them, but three times too small in YFe₂, and in 29 crystals whose d ln m/d ln V was 1 or more, another meta-GGA found no magnetic order in half, and typically differed by a factor of two in the rest."}, "notes": ["The values leave out spin–orbit coupling.", "The remaining notes are on the crystal's structure and ground state.", "r²SCAN puts the magnetic metals Cr, Fe and Co too low in energy beside many of their compounds, so one that has been made can seem unstable, most of all where that element is among its competing phases.", "A non-collinear magnetic order, of which none was calculated, may be lower.", "r²SCAN can give a metal moments that are too large, or that the real one lacks, and can choose the wrong order."], "caution": "Some of these results are doubtful; see the notes after them.", "structure": {"cell": {"a": 4.378, "c": 5.747}, "sites": [["Ti", "2a", 0, 0, 0], ["Fe", "2c", 0, 0.5, 0.25], ["Ir", "2d", 0, 0.5, 0.75], ["Zn", "2b", 0, 0, 0.5]], "relaxed_in": "r²SCAN", "starting_structure": "a calculated one from the Open Quantum Materials Database"}, "values": {"log_moment_slope_with_log_volume": 0.96, "hydrostatic_bulk_modulus_GPa": 179}, "ground_state": {"method": "r²SCAN", "program": "dft", "energy_above_hull_meV_per_atom": 121, "magnetic_order": "antiferromagnetic"}, "notes_on_the_results": {"notes": ["With 2% less and more volume (steps of 0.02 in ln V), and the shape and atoms relaxed, in the same magnetic order, the pressure changes by +3.73 and −3.43 GPa, which is a bulk modulus of 179 GPa. Each 1% of volume changes a by 0.39% and c by 0.21%.", "The integral of the spin density's size, which is 0.84 μB per atom, changes by −2.01% when squeezed and by +1.82% when stretched, so d ln m/d ln V is 0.96.", "Its elastic constants didn't settle whether the structure is mechanically stable, and these results are for it with its symmetry kept.", "The remaining notes are on the crystal's structure and ground state.", "The crystal's relaxation began in space group F-43m with 4 atoms in the primitive cell, and didn't keep that symmetry.", "Against the structure on which the magnetic orders were first compared, the lowest one's relaxation strains the crystal by up to 4.8%."]}, "run_times": {"this_property": ["r²SCAN relaxation in a fixed cell, 7 runs (8 atoms, 768 k-points, spin-polarised, 1 step): 10 to 29 s each on 16 vCPUs, summing to 1.8 min."]}}